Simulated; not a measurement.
{"formula": "RaMn2Sb2", "space_group": "I4/mmm", "property": "Mössbauer parameters", "of": {"nucleus": "121Sb"}, "method": {"name": "r²SCAN+rVV10", "program": "dft", "known_error": "In our tests its isomer shifts missed 16 measured ones by 0.5 mm/s on average, and its quadrupole couplings missed 83 measured ones of various elements, three of them Sb's, by 10% in the median."}, "notes": ["The parameters are for atoms at rest. Velocities are for the γ ray of 37.13 keV. The coupling is eQVzz, for the ground level's tabulated quadrupole moment Q of −543 mb (Stone, IAEA, INDC(NDS)-0833, 2021).", "The hyperfine field rests on the calculated magnetic order, leaves out its orbital and dipolar parts, and isn't given as a value. At Sb in Pd₂MnSb it was 15% too large (Phys. Rev. C 13, OSTI 7362589).", "The isomer shift is against InSb, from the density at the nucleus by a straight line that is fitted to the measured shifts of 16 sites. In our tests that line put InSb itself at +0.47 mm/s, and not at zero. How well it ranks similar crystals hasn't been tested.", "Spin–orbit coupling is left out, which can move the gradients at and beside Sb. In our tests it moved some heavy elements' by next to nothing, and Bi's in Bi₂Se₃ by over half.", "The gradients are those of the magnetic state, whose order, uneven filling of the orbitals or slight distortion can give a site a gradient or an asymmetry that the structure's symmetry forbids.", "The remaining notes are on the crystal's structure and ground state.", "Nearly all the compounds of Ra from which the hull is built are copies of like elements' compounds, so a missing competing phase is likelier than usual.", "Without a U, the gap in r²SCAN+rVV10 of a compound with moments on an open d shell can be several times too narrow.", "r²SCAN+rVV10 can choose the wrong magnetic order, or give one to a crystal that really has none."], "values": {"sites": {"Sb": {"isomer_shift_mm_per_s": 1.25, "quadrupole_coupling_mm_per_s": 0.37, "Vzz_1e21_V_per_m2": -0.84, "asymmetry": 0, "Vzz_axis": "along c", "contact_hyperfine_field_T": null}}}, "structure": {"cell": {"a": 4.445, "c": 14.51}, "sites": [["Ra", "2a", 0, 0, 0], ["Mn", "4d", 0, 0.5, 0.25], ["Sb", "4e", 0, 0, 0.361]], "relaxed_in": "r²SCAN+rVV10", "starting_structure": "a guess, made by putting other elements into another crystal's structure, with its cell estimated from like compounds, by learned potentials and a fit to DFT's volumes"}, "ground_state": {"method": "r²SCAN+rVV10", "program": "dft", "energy_above_hull_meV_per_atom": 0, "magnetic_order": "antiferromagnetic"}, "notes_on_the_results": {"notes": ["At Sb the calculation gives a contact hyperfine field of zero.", "By Löwdin's projections, Sb's valence shell holds 1.60 s and 4.22 p electrons, of which the p orbital along the axis of Vzz holds 1.42 electrons, and the two across it 1.40 each on average. These counts move charge from anions to cations, so they compare only between sites with like neighbours, and to about 0.03 electron. In our tests an imbalance of under 0.2 electron followed the gradient poorly. In a few test crystals an s electron was worth about −19 mm/s of shift, and a p electron +1."]}, "run_times": {"this_property": ["r²SCAN+rVV10 single point with electric field gradients (5 atoms, 288 k-points, spin-polarised): 60 s on 4 vCPUs (Intel Xeon).", "r²SCAN+rVV10 single point (5 atoms, 288 k-points, spin-polarised): 36 s on 4 vCPUs (AMD EPYC).", "Together these used 6.4 vCPU-minutes."]}}